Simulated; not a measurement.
{"formula": "Na2CaGdF8", "space_group": "I-4m2", "property": "magnetic ground state among collinear orders", "method": {"name": "r²SCAN", "program": "dft", "known_error": "On compounds whose moments are Gd's in our tests, it told rightly whether a magnet has a net moment or is an antiferromagnet in 74 of 88, and gave a net moment to 14 of the 68 antiferromagnets. Its competing phases and elements may have used any of our builds. Put on one zero, their energies agreed within 0.13 meV per atom in nine of ten, but about one magnetic run in fifty ended in another state."}, "notes": ["The moments are spins alone, and a site's is that within a sphere whose radius is about 0.4 of its atom's shortest bond.", "The polarisation is averaged over about 0.1 eV.", "Without a U, r²SCAN can turn an insulating oxide or halide with moments into a metal.", "r²SCAN can choose the wrong magnetic order in a metal."], "caution": "Some of these results are doubtful; see the notes after them.", "structure": {"cell": {"a": 5.426, "c": 10.857}, "sites": [["Na", "2a", 0, 0, 0], ["Na", "2c", 0, 0.5, 0.25], ["Ca", "2b", 0, 0, 0.5], ["Gd", "2d", 0, 0.5, 0.75], ["F", "16j", 0.2374, 0.2551, 0.6274]], "relaxed_in": "r²SCAN", "starting_structure": "a calculated one from the Alexandria database"}, "values": {"magnetic_order": "ferromagnetic", "kind_of_order_is_decided_in_this_method": true, "net_moment_μB_per_formula_unit": 6.0, "magnetisation_T": 0.44, "site_moments_μB": {"Gd": 6.7, "F": -0.11}, "spin_polarisation_at_fermi_level_percent": 99, "whole_band_gap_of_the_insulating_spin_eV": 5.63, "list_of_orders": [{"order": "parallel spins", "energy_meV_per_magnetic_atom": 0}, {"order": "spins opposed in none of the Gd–Gd pairs at 5.43 Å and half at 6.65 Å", "energy_meV_per_magnetic_atom": 9.2}, {"order": "spins opposed in none of the Gd–Gd pairs at 5.43 Å and all at 6.65 Å", "energy_meV_per_magnetic_atom": 15.8}, {"order": "spins opposed in half of the Gd–Gd pairs at 5.43 Å and half at 6.65 Å", "energy_meV_per_magnetic_atom": 25}, {"order": "spins opposed in all of the Gd–Gd pairs at 5.43 Å and half at 6.65 Å", "energy_meV_per_magnetic_atom": 35}]}, "ground_state": {"method": "r²SCAN", "program": "dft", "energy_above_hull_meV_per_atom": 60}, "notes_on_the_results": {"notes": ["By their coarse meshes of k-points, the list's energies can be several meV off.", "This is the lowest state found from seven collinear starts. The list's distances and energies, per Gd, are from rougher runs with fewer k-points, on the structure relaxed from parallel spins. With the two compared states relaxed and with the full k-points, the best other state of short period (spins opposed in none of the pairs at 5.43 Å and all at 6.65 Å) lies 12.8 meV per Gd higher. An order that turns over less often, as with two layers up and two down, or unevenly, as with one spin in four, lies closer to parallel spins, at +8.1 meV per Gd with the full k-points, but isn't counted as the best other state.", "The ground state's Fermi level lies about 0.3 eV below a gap of about 5.2 eV, with 1 hole between them for every 12 atoms. It is a half-metal, with its gap in the minority spin."]}}